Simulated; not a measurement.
{"formula": "Tc2As3", "space_group": "P-1", "property": "orbital make-up of the electronic states", "method": {"name": "r²SCAN, with Löwdin's projections of the states", "program": "our DFT code", "known_error": "In our tests on 61 crystals, our DFT code and VASP agreed within 0.05 eV on a centre and 1 point on a share nine times in ten, but another choice of orbitals often changes a share by 10 to 60% of itself, and typically moves a centre by 0.1 eV, or by 0.3 for an early metal's d and 0.7 for a metal's p."}, "notes": ["Our DFT code projects the states on free atoms' orbitals, made orthogonal by Löwdin's method, and our own script averages over energy, so counts and shares are approximate.", "A shell's centre is the mean energy of the middle 80% of its filled states, over all its element's atoms, and its marks are the means around their 10% and 90% points. Its count includes its share of the bonds, so a formally empty shell has one too.", "Energies are from the Fermi level, and states are counted down to −12 eV, or −17 for As 4s and As 4p. A shell may have gaps between its marks, so its centre is a mean and needn't be a level. Weight in a distant band can pull a mark far out, and the centre too.", "Densities of states are of both spins, and are converged to about 5%, except beside narrow peaks and in dips. Those at the Fermi level are averaged over about 0.1 eV, so beside a steep edge they take in its tail.", "The rest of the states lies in shells that aren't named, such as most elements' outer s, or in no orbital, as between the atoms. Most metals' empty p shells aren't projected on, so their neighbours' counts and shares take in part of that weight."], "values": {"filled_shells": {"Tc 4d": {"electrons_per_atom": 6.2, "centre_eV": -2.85, "lower_mark_eV": -5.9, "upper_mark_eV": -0.8}, "As 4s": {"electrons_per_atom": 1.6, "centre_eV": -11.67, "lower_mark_eV": -13.5, "upper_mark_eV": -7.4}, "As 4p": {"electrons_per_atom": 3.3, "centre_eV": -4.1, "lower_mark_eV": -7.2, "upper_mark_eV": -1.5}}, "states_at_the_fermi_level_per_eV_per_atom": 0.31, "mean_states_per_eV_per_atom_in_ranges_from_the_fermi_level": {"−1.5 to 0 eV": 0.49, "−0.3 to 0 eV": 0.3, "0 to 0.3 eV": 0.37, "0 to 1.5 eV": 0.52}, "shares_at_the_fermi_level_percent": {"Tc 4d": 78, "As 4p": 16, "As 4s": 3, "the rest": 3}, "states_at_the_fermi_level_per_eV_per_atom_of_its_element": {"Tc 4d": 0.6, "As 4s": 0.014, "As 4p": 0.082}}, "structure": {"cell": {"a": 6.653, "b": 6.635, "c": 8.006, "alpha": 95.53, "beta": 101.72, "gamma": 104.57}, "sites": [["Tc", "2i", 0.0302, 0.3634, 0.3649], ["Tc", "2i", 0.1314, 0.0726, 0.8662], ["Tc", "2i", 0.4145, 0.9246, 0.1426], ["Tc", "2i", 0.4102, 0.6254, 0.6251], ["As", "2i", 0.0453, 0.7069, 0.9641], ["As", "2i", 0.128, 0.3468, 0.6789], ["As", "2i", 0.2369, 0.0924, 0.3486], ["As", "2i", 0.2645, 0.935, 0.6156], ["As", "2i", 0.3589, 0.6264, 0.315], ["As", "2i", 0.4668, 0.3085, 0.0486]], "relaxed_in": "r²SCAN", "starting_structure": "a measured one from the Crystallography Open Database"}, "ground_state": {"method": "r²SCAN", "program": "our DFT code", "energy_above_hull_meV_per_atom": 0, "magnetic_order": "none"}, "notes_on_the_results": {"notes": ["Within 1.5 eV of the Fermi level the density of states, per eV and atom and averaged over about 0.1 eV, is highest (0.68) at +1.30 eV. Within 1.5 eV of the Fermi level it is lowest (0.26) at −0.10 eV.", "The remaining notes are on the crystal's structure and ground state.", "An estimate puts this formula's other structure higher. It rests on a stored DFT result in VASP's r²SCAN, shifted by a fit to the scale of our DFT code's r²SCAN. Only the shift depends on a structure that a learned potential relaxed."]}, "run_times": {"this_property": ["Our DFT code, r²SCAN single point with density of states (20 atoms, 180 k-points, 1,089-point k-mesh for the density of states): 9.0 min on 16 vCPUs (AMD EPYC)."]}}